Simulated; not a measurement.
{"formula": "Fe2Ni8Si", "space_group": "C2/m", "property": "magnetocrystalline anisotropy and orbital moments", "method": {"name": "r²SCAN with spin–orbit coupling, in the projected form, by second variation, summed by tetrahedra", "program": "dft", "known_error": "On 20 ferromagnetic metals in our tests, given their measured structures and orders, it had the measured easy direction for 16 and the anisotropy constant within a factor of two for 10, but another order can reverse its sign. r²SCAN has no unique form for spins that can tilt. On 60 random magnets with small cells, in the DFT code but with smearing, older PAW data and coarser k-meshes, the spin–orbit part in its multicollinear form, which we trust less, differed from the projected form's by a median of 21%, and had the other sign for 6. In the projected form, second variation came within 10% of self-consistent runs for 56 of the 58 of those that had both."}, "notes": ["The anisotropy field is 2K/M, the magnetic hardness is √(K/μ₀M²), and the bound on the energy product is for a coercivity as large as that field.", "The anisotropy is for 0 K, and includes the dipolar energy. We haven't tested the orbital moments against measurements.", "An element's sites are numbered as they come in the structure.", "The remaining notes are on the crystal's structure and ground state.", "r²SCAN puts the magnetic metals Cr, Fe and Co too low in energy beside many of their compounds, so one that has been made can seem unstable, most of all where that element is among its competing phases.", "r²SCAN can give a metal moments that are too large, or that the real one lacks, and can choose the wrong order."], "values": {"anisotropy_constant_MJ_per_m3": 0.2, "anisotropy_energy_meV_per_magnetic_atom": 0.019, "easy_axis": "b", "hard_axis": "[0.46 0 1]", "direction_is_clear_of_the_k_point_error": true, "anisotropy_field_T": 0.51, "magnetic_hardness_parameter": 0.5, "bound_on_the_energy_product_kJ_per_m3": 201, "spin_magnetisation_T": 1.0, "orbital_moments_μB": {"spins along b": {"Fe": 0.052, "Ni1": 0.036, "Ni2": 0.032, "Ni3": 0.028, "Ni4": 0.028, "Si": -0.002}, "spins along [−0.40 0 1]": {"Fe": 0.052, "Ni1": 0.037, "Ni2": 0.042, "Ni3": 0.026, "Ni4": 0.034, "Si": -0.002}}}, "structure": {"cell": {"a": 12.562, "b": 3.53, "c": 5.53, "beta": 105.4}, "sites": [["Fe", "4i", 0.2748, 0, 0.355], ["Ni", "4i", 0.0908, 0, 0.4487], ["Ni", "4i", 0.179, 0, 0.9099], ["Ni", "4i", 0.3632, 0, 0.8192], ["Ni", "4i", 0.4557, 0, 0.2726], ["Si", "2a", 0, 0, 0]], "relaxed_in": "r²SCAN", "starting_structure": "a calculated one from the Alexandria database"}, "ground_state": {"method": "r²SCAN", "program": "dft", "energy_above_hull_meV_per_atom": 66, "magnetic_order": "ferromagnetic"}, "notes_on_the_results": {"notes": ["Spin–orbit coupling is added to the collinear state by second variation. In r²SCAN the spin moments within atomic spheres are Fe 3.06, Ni1 0.68, Ni2 0.64, Ni3 0.55, Ni4 0.51, Si −0.03 μB. The magnetic atoms are taken to be those of Fe, Ni1, Ni2 and Ni3.", "The easiest direction is b. Spins along [−0.40 0 1] cost 0.0188 meV per magnetic atom more, and along [0.46 0 1], the hardest, 0.0402. The barrier between the first two is K = 0.204 MJ/m³, to within about 0.022 from the k-points and how they are summed.", "In meV per magnetic atom, the energy along [−0.40 0 1] less that along b is made of +0.0103 from spin–orbit coupling in second variation with smearing, +0.0040 from removing the smearing and +0.0045 from the dipolar fields between the atoms (without a sample's shape). Half the change in each element's spin–orbit energy is Fe +0.0108, Ni −0.0002, Si −0.0004. That splits what two elements cause together equally between them, and would add up to the first part if second order were exact.", "Orbital moments are means over a site's atoms, projected on orthogonalised (Löwdin) atomic orbitals, in second variation, and positive where parallel to the atom's spin.", "The dipolar part is summed over the spin density of the run without spin–orbit coupling. It leaves out each atom's field on itself, taking an atom to be all the points that lie nearest to it.", "In its projected form, r²SCAN sees the spin density only along the direction that is being tested, so a tilt of the spins away from that direction has no exchange field.", "The finest k-mesh has 3,240 points. The directions' energies are summed on it by tetrahedra, which have no smearing but converge more slowly with the k-mesh. The density, the spin and orbital moments and the elements' shares have a Gaussian smearing of 0.1 eV. The PAW data and the cutoff, of 561 eV, are the defaults of the DFT code."]}, "run_times": {"this_property": ["r²SCAN single point (11 atoms, 405 k-points, spin-polarised): 54 s on 8 vCPUs (Intel Xeon).", "NumPy and SciPy, dipolar sum over the spin density: 8 s on 8 vCPUs (Intel Xeon).", "r²SCAN single point with force-theorem magnetic anisotropy, continued from the converged state (11 atoms, 405 k-points, 3,240-point k-mesh for the non-self-consistent bands, spin-polarised): 11 min on 8 vCPUs (Intel Xeon).", "Together these used 99 vCPU-minutes."]}}